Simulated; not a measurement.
{"film": "amorphous In₂O₃", "defect": "one added Cl", "series": "Added Cl atoms in amorphous In₂O₃, from site to site", "method": "Plane-wave PAW DFT in our DFT code, at the one k-point (¼, ¼, ¼) and at the film's own fixed lattice. r²SCAN found the structures, with the middle of a smooth cutoff at 330 eV in the searches and then at 540 eV. HSE06, DD-PBE0 and HISS are single points at those structures, at 510 eV. DD-PBE0 has 1/ε∞ = 0.243 of exact exchange, by the film's calculated ε∞, and HISS is a double range-separated hybrid. An even number of electrons was relaxed without spin, and then tested for a lower magnetic state in r²SCAN, but not in the hybrids. \"HSE06, relaxed\" is no single point, but has each structure converged again in HSE06. At each charge DFT relaxed starting structures about the site. Where a first round of those gave a form of the wanted sort, with an even number of electrons, a learned potential proposed more. The lowest form of that sort was taken, which needn't be the lowest in the cell. Where hops were searched, it then settled, step by step, into any lower minimum that it reaches with its charge kept, either over less than 0.2 eV or, if that minimum is no hop away, by a way no higher than its lowest hop. The film wasn't annealed about it. Only the ion Cl⁻ was searched, between the film's atoms or in the place of an O that it pushes out. The first starts lay within about 3.5 Å of the chosen O, and were followed wherever they relaxed to. A formation energy has the Fermi level at the same method's conduction edge, counts Cl from ½Cl₂ at rest, and has Kumagai and Oba's correction for a charge's images. The edges are from a 2×2×2 mesh through Γ. Electrons that spread over more than a quarter of the atoms are the band's, and give no value. Atoms' charges and spins, lengths and harmonic wavenumbers are r²SCAN's, the last with all but the defect's own atoms held. A free energy adds the ideal gases, those atoms' modes and an O₂'s spin states, less the chosen O's three modes for each O of the film that those atoms include or replace, and no other change in the film's vibrations or edges. To see whether the glass itself had relaxed, each of r²SCAN's forms was undone and relaxed, which can miss a gain. A form one hop away wasn't, and may include one. It's the end of a hop that was recorded, and others may end lower. In, Ga and Zn count as bonded to O, F or N within 2.65, 2.35 and 2.5 Å, and to Cl within 0.35 more. Two anions are bonded within 2.1 Å, or 2.3 with Cl. A metal's count of O leaves out an added O₂. Its bond to O is broken or made if it passes that length by 0.15 Å on both sides. Coordinates are in Å from the middle of the defect's anions, or from the O that has most of a lone hole, as are a form's distances to the chosen site and to other forms. The film's change leaves out any atom that is added or taken out, with its bonds.", "film's_making": "The film is modelled by 7 cubic, periodic and stoichiometric cells of 180 atoms, with no surface and no hydrogen of their own. A learned potential cooled each from a melt, at 30 K/ps from 1,900 to 700 K, at no pressure. Most compositions were cooled more slowly, but those like this one then tend to crystallise. 5 more of this film's cells were dropped for beginning to crystallise. r²SCAN relaxed the cells to zero pressure, though a cube keeps a shear stress of about 1 GPa, and aged them: it put a vacancy (neutral, and +2) or a proton at each O, or a hydride beside each metal atom, relaxed, undid that and relaxed again, and kept any form that was over 0.04 eV lower with no O–O or metal–metal bond. A wider search can still find lower ones. A sputtered or ALD film isn't made so, and its structure may differ.", "known_errors": "At 30 sites of ten such defects in three compositions, r²SCAN's search was repeated with up to twice the starts and other random shakes. Of their 55 forms, 51 kept their energy within 0.05 eV. The other four differed by 0.3 to 0.5 eV (20 to 35% of r²SCAN's mean gap), two each way, so a search can miss a lower form. In cells four times as large, relaxed again in r²SCAN at the lower cutoff and with no new search, 55 formation energies moved by 0.13 eV, and 39 levels by 0.12 (root mean squares; both about 9% of that gap). Those of charged added O, of two holes and of two trapped electrons moved by up to 0.5. At the same structures, 16 r²SCAN levels differed in VASP by 0.04 eV, and 47 formation energies by 0.08 (root mean squares; 3 and 6% of that gap).", "lab_check": "No energy or level of this defect in an amorphous film was compared with a measurement, so those and their trends with composition are unchecked. In crystals, the enthalpies of making ZnCl₂, GaCl₃ and InCl₃ from their metals' oxides and Cl₂, with O₂ given off, were compared with measured ones, at 298 K and with r²SCAN's harmonic modes. HSE06's were 0.06 eV off for each Cl (a root mean square; 25% of these small enthalpies), within our bar of 0.2 eV, r²SCAN's 28%, DD-PBE0's 24% and HISS's 9%. HSE06's changes between metals were off by 12% of the measured changes, within our bar of 50%. None has dispersion, which would lower these open crystals, so errors may cancel there. HSE06's gap of amorphous InGaZnO₄ is 21% under measured ones, and DD-PBE0's and HISS's are 8 to 9% over.", "cell": {"atoms": "In72 O108", "side_Å": 13.45, "film's_density_g/cm³": 6.77}, "site": "cell 6, site 162, an O that was chosen at random, apart from its cell's others", "cell's_gap_eV": {"r²SCAN": 0.92, "HSE06": 1.88, "DD-PBE0": 2.5, "HISS": 2.83, "HSE06, relaxed": 1.95}, "calculated_static_permittivity_in_the_correction": 15.9, "charges": [{"charge": "−1", "starting_structures": "45", "it_is": "a chloride ion", "its_anions": [{"atom": "Cl", "its_metals_(and_how_many_O_each_has)": "In at 2.67 Å (5 O), In at 2.73 Å (4 O), In at 2.75 Å (6 O), In at 2.77 Å (5 O), In at 2.90 Å (5 O)", "Bader_charge_e": -0.69}], "from_the_chosen_site_Å": 5.1, "film's_change": {"furthest_move": "O by 1.41 Å", "move_over_0.5_Å": "5 O and 1 In", "bonds_broken": "3 In–O", "bonds_made": "3 In–O"}, "atoms_within_3.5_Å_xyz": "Cl 0.00 0.00 0.00; In 2.06 -1.18 1.24; In -1.03 -0.04 2.53; In -1.44 2.33 -0.30; O -2.27 1.05 1.16; In -1.29 -2.44 0.15; O 2.59 -0.77 -0.79; In 1.22 -1.04 -2.41; O 0.38 2.75 1.00; O 0.63 -2.80 1.01; O -0.37 0.14 -3.03; O 0.08 -2.72 -1.58; O -2.75 -1.38 -0.94; O 0.82 -0.94 2.97; O -2.06 -1.80 2.06; O -2.88 1.22 -1.50; O 3.04 0.77 1.52", "its_own_atoms'_wavenumbers_cm⁻¹": [278, 196, 176], "formation_energy_eV": {"r²SCAN": -0.17, "HSE06": -0.04, "DD-PBE0": -0.32, "HISS": -0.71, "HSE06, relaxed": -0.06}, "of_which_the_images'_correction_in_r²SCAN_eV": 0.1, "to_add_for_a_free_energy_eV": {"against": "1 bar of Cl₂"}}], "note_on_the_runs": "A run of rough relaxations has up to four, with the time of all and the steps of the longest.", "run_times": ["rough r²SCAN relaxations of a search, in our DFT code, 14 runs (180 to 181 atoms): 78 to 1,808 s each on 4 vCPUs (AMD EPYC, Intel Xeon).", "relaxations with a learned potential, and not DFT (181 atoms): 7 s on one shared H100.", "r²SCAN relaxation and single point, in our DFT code (181 atoms): 707 s on 8 vCPUs (Intel Xeon).", "single points in HSE06, DD-PBE0, HISS, with the search for lower states, in our DFT code (181 atoms): 67 s on one H100.", "HSE06 relaxation and single point, in our DFT code (181 atoms): 24 s on one H100.", "r²SCAN force constants by finite differences, in our DFT code, 2 runs (180 to 181 atoms): 352 to 369 s each on 8 vCPUs (AMD EPYC, Intel Xeon).", "the molecule Cl₂ in each method, with its modes, in our DFT code (2 atoms): 307 s on 8 vCPUs (Intel Xeon).", "rough r²SCAN relaxations of a search, in our DFT code (180 atoms): 38 s on 8 vCPUs (AMD EPYC).", "r²SCAN relaxation and single point, in our DFT code (180 atoms): 14 s on one H200.", "single points in HSE06, DD-PBE0, HISS, with the search for lower states, in our DFT code (180 atoms): 45 s on one H200.", "HSE06 relaxation and single point, in our DFT code (180 atoms): 21 s on one H200.", "single points in r²SCAN, HSE06, DD-PBE0, HISS, with the search for lower states, in our DFT code (180 atoms): 143 s on one H200.", "single points in HSE06, with the search for lower states, in our DFT code (180 atoms): 47 s on one H200."]}